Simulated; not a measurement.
{"formula": "SnSe2", "space_group": "I-42d", "property": "phonon spectrum", "method": {"name": "harmonic phonons by finite displacements in r²SCAN+rVV10", "program": "The DFT code for the forces and phonopy 4.13 for the dynamical matrices, with our own scripts for the force constants, their interpolation and the sums", "known_error": "In our tests of r²SCAN on insulators without moments, the highest optical frequency at Γ, without any longitudinal shift, was typically 1.3% from the measured one (91 crystals) and the entropy at 298 K 1.2% (62), with nine in ten within about 6 and 4%, but one soft polar mode was 30% too low. Those tests had phonopy's usual interpolation, and not this one, which hasn't been tested against measurement. It's least sure for the softest sound waves, which it can make too stiff or too soft, and so for the displacements, above all in layers, chains or molecules."}, "notes": ["The force constants are from frozen waves at 4 distinct wavevectors, on a superlattice that is at least 11 Å across.", "The LO–TO splitting is from Born charges and ε∞ found by perturbation theory with r²SCAN.", "The optical frequencies at Γ are without the shift of the longitudinal modes.", "The sums over the modes are given whether or not the crystal survives to each temperature, and leave out anharmonicity and thermal expansion.", "An instability between the calculated wavevectors could be missed, as could a weak one to a uniform strain.", "The Debye temperature is that of a Debye spectrum with the same mean frequency, and can lie far from the usual one, which rests on the sound waves.", "Wavevectors q are in the reciprocal axes of the conventional cell.", "The values leave out spin–orbit coupling.", "The remaining notes are on the crystal's structure and ground state.", "The gap in r²SCAN+rVV10 is typically 20 to 30% too narrow, by our tests."], "values": {"has_imaginary_modes": false, "highest_frequency_cm-1": 256, "optical_frequencies_at_gamma_cm-1": [45, 45, 74, 81, 86, 86, 121, 173, 200, 217, 226, 226, 229, 244, 244], "highest_longitudinal_frequency_at_gamma_cm-1": 253, "frequencies_at_zone_boundary_cm-1": {"q = (1/2, 0, 1/2)": [29, 37, 48, 52, 55, 70, 70, 81, 85, 105, 180, 195, 217, 227, 231, 242, 244, 253], "q = (1/2, 1/2, 0)": [39, 39, 43, 43, 55, 55, 76, 76, 105, 105, 189, 189, 220, 220, 239, 239, 247, 247], "q = (0, 0, 1)": [41, 41, 49, 49, 72, 72, 74, 74, 82, 82, 188, 188, 225, 225, 236, 236, 256, 256]}, "dispersion_cm-1": {"(ζ, 0, 0)": {"ζ = 0": [0, 0, 0, 45, 51, 74, 81, 86, 87, 121, 173, 200, 217, 226, 229, 240, 244, 253], "ζ = 1/4*": [22, 27, 31, 48, 51, 64, 75, 85, 91, 116, 175, 199, 217, 228, 229, 240, 244, 253], "ζ = 1/2*": [34, 41, 47, 51, 54, 55, 74, 81, 89, 105, 181, 195, 218, 228, 230, 242, 244, 253], "ζ = 3/4*": [40, 40, 50, 55, 59, 63, 74, 79, 84, 95, 187, 190, 223, 227, 233, 237, 251, 254], "ζ = 1": [41, 41, 49, 49, 72, 72, 74, 74, 82, 82, 188, 188, 225, 225, 236, 236, 256, 256]}, "(ζ, ζ, 0)": {"ζ = 0": [0, 0, 0, 45, 51, 74, 81, 86, 87, 121, 173, 200, 217, 226, 229, 240, 244, 253], "ζ = 1/8*": [16, 20, 23, 46, 51, 70, 74, 85, 92, 118, 174, 200, 217, 226, 230, 240, 245, 252], "ζ = 1/4*": [29, 34, 41, 48, 54, 60, 66, 85, 96, 112, 178, 198, 218, 225, 232, 241, 247, 249], "ζ = 3/8*": [36, 38, 46, 46, 52, 59, 66, 83, 101, 108, 183, 194, 218, 223, 235, 243, 245, 248], "ζ = 1/2": [39, 39, 43, 43, 55, 55, 76, 76, 105, 105, 189, 189, 220, 220, 239, 239, 247, 247]}, "(0, 0, ζ)": {"ζ = 0": [0, 0, 0, 45, 45, 74, 86, 86, 92, 121, 173, 200, 226, 226, 229, 243, 244, 244], "ζ = 1/4*": [15, 15, 22, 45, 45, 74, 84, 84, 90, 118, 174, 200, 226, 226, 230, 242, 246, 246], "ζ = 1/2*": [29, 29, 43, 46, 46, 73, 80, 80, 85, 109, 178, 197, 226, 226, 231, 240, 250, 250], "ζ = 3/4*": [39, 39, 47, 47, 63, 73, 75, 75, 80, 97, 183, 194, 225, 225, 233, 238, 254, 254], "ζ = 1": [41, 41, 49, 49, 72, 72, 74, 74, 82, 82, 188, 188, 225, 225, 236, 236, 256, 256]}}, "density_of_states": {"bin_width_cm-1": 20, "percent_of_modes": [0, 10, 19, 13, 8, 6, 0, 0, 2, 9, 4, 15, 15]}, "mean_frequency_cm-1": 135, "mean_frequency_by_element_cm-1": {"Sn": 142, "Se": 131}, "debye_temperature_of_the_mean_frequency_K": 258, "widest_gap_cm-1": 52, "branch_groups": [{"branches": 10, "range_cm-1": [0, 121], "kinetic_energy_percent": {"Se": 67, "Sn": 33}}, {"branches": 2, "range_cm-1": [173, 200], "kinetic_energy_percent": {"Se": 98}}, {"branches": 6, "range_cm-1": [217, 256], "kinetic_energy_percent": {"Se": 56, "Sn": 44}}], "zero_point_energy_meV_per_atom": 25.0, "vibrational_free_energy_meV_per_atom": {"50 K": 23, "100 K": 16, "200 K": -11, "298 K": -50, "600 K": -211, "1000 K": -485}, "vibrational_entropy_J_per_K_mol_atoms": {"50 K": 8.7, "100 K": 18.7, "200 K": 33.0, "298 K": 42.2, "600 K": 59.2, "1000 K": 71.9}, "isochoric_heat_capacity_J_per_K_mol_atoms": {"50 K": 11.3, "100 K": 17.8, "200 K": 22.5, "298 K": 23.8, "600 K": 24.6, "1000 K": 24.8}, "isochoric_specific_heat_at_298_K_J_per_g_K": 0.258, "mean_on_site_force_constant_N_per_m": {"Sn": 196, "Se": 110}, "rms_displacement_along_one_axis_at_298_K_Å": {"Sn": 0.124, "Se": 0.146}, "rms_displacement_along_one_axis_at_0_K_Å": {"Sn": 0.042, "Se": 0.051}, "rms_displacement_by_axis_at_298_K_Å": {"Sn": {"c": 0.117, "perpendicular to c": 0.128}, "Se": {"c": 0.154, "perpendicular to c": 0.142}}}, "measured": ["Measured on SnSe2 (1T, CdI2-type, P-3m1): Debye temperature 180 K (powder, calorimetric, low-temperature heat capacity).", "Measured on SnSe2 (P-3m1): heat capacity 76.7 J/(mol K) (298.15 K).", "Measured on SnSe2 (P-3m1): heat capacity 76.7 J/(mol K), or 25.6 J/(K·mol of atoms) (298.15 K).", "Measured on SnSe2 (P-3m1): standard entropy 118 J/(mol K), or 39.33 J/(K·mol of atoms) (298 K).", "Measured on SnSe2 (P-3m1): standard entropy 39.33 J/(K·mol of atoms) (298 K).", "Measured on SnSe2 (P-3m1): standard entropy 118 J/(mol K) (298 K)."], "structure": {"cell": {"a": 5.818, "c": 10.801}, "sites": [["Sn", "4a", 0, 0, 0], ["Se", "8d", 0.2739, 0.25, 0.125]], "relaxed_in": "r²SCAN+rVV10", "starting_structure": "a calculated one from the Alexandria database"}, "ground_state": {"method": "r²SCAN+rVV10", "program": "dft", "energy_above_hull_meV_per_atom": 67, "magnetic_order": "none"}, "notes_on_the_results": {"notes": ["For the interpolation, each force constant, apart from the dipoles' part, which is summed by Ewald's method, is shared among its pair's periodic images, with weights that fall as the seventh power of their distance, and the shares are then adjusted to meet Born and Huang's conditions of rotational invariance and zero stress. That leaves the modes at the superlattice's own wavevectors as they were calculated.", "The zone's boundary is listed only where a wave doubles the cell. The softest mode there has 53% of its kinetic energy on Se and 47% on Sn. Se moves furthest.", "The dispersion's lines are in the reciprocal axes of the conventional cell, and run from Γ up to the wave that doubles the primitive cell. A point with * is interpolated, which is least sure for the lowest branches, and can make a real mode imaginary, or an imaginary one real. At ζ = 0 the longitudinal modes have their shift for that direction.", "The remaining notes are on the crystal's structure and ground state.", "The crystal lies 67 meV per atom above another structure of this formula, a measured one (COD 1548807) in space group P-3m1."]}, "run_times": {"this_property": ["r²SCAN+rVV10 single point, 7 runs (6 atoms, 128 k-points): 15 to 24 s each on 4 vCPUs (AMD EPYC), summing to 2.4 min.", "r²SCAN+rVV10 single point, 17 runs (12 atoms, 64 k-points): 12 to 16 s each on 16 vCPUs (AMD EPYC), summing to 3.8 min.", "r²SCAN DFPT permittivity and Born charges with their ground state (6 atoms, 147 k-points, further k-points of its own for the field's response): 20 s on 16 vCPUs (AMD EPYC).", "phonopy, phonon spectrum and thermal properties from given force constants (6 atoms): 2 s on 4 vCPUs (AMD EPYC).", "phonopy, phonon spectrum and thermal properties from given force constants (6 atoms): 2 s on 1 vCPU (Intel Xeon).", "phonopy, phonon density of states from given force constants (6 atoms): 1 s on 1 vCPU (Intel Xeon).", "phonopy, phonon dispersion from given force constants (6 atoms): 1 s on 1 vCPU (Intel Xeon).", "Together these used 77 vCPU-minutes."]}}